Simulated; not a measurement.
{"formula": "HoRu3B2", "space_group": "P6/mmm", "property": "electron–phonon coupling and superconductivity", "method": {"name": "Harmonic phonons and their coupling to the electrons by linear response in r²SCAN, without spin–orbit coupling, and then the isotropic Eliashberg equations, with an assumed μ* of 0.13, the conventional value (arXiv:cond-mat/9604124), which we take at the phonons' root mean square energy", "program": "our DFT code", "known_error": "In our tests on 39 superconductors it gave 0.3 to 5.5 times the measured transition temperature, and typically 1.3 times, on 20 its λ was typically 1.5 times the value inferred from experiment, and a few metals that hardly superconduct, or don't, got transitions of up to 12 K, but no crystal in those tests has 4f moments."}, "notes": ["The mesh of phonons stands for a supercell 15 Å wide. The electrons' smearing of 0.4 eV, with which the phonons were calculated, can hide a weak charge-density wave. For the sums over the Fermi surface, the phonons and their coupling were interpolated onto a much denser mesh.", "The 4f moments of Ho, which would break the pairs and could remove any transition, are left out.", "Our own script gets the gap at 0 K, which is Δ and not 2Δ, from the isotropic transition by Mitrović's fit, the coherence length from that gap, and the penetration depth from λ and the plasma energy, as means over directions for a crystal without defects.", "The remaining notes are on the crystal's structure and ground state.", "Ho is calculated as trivalent, with its 4f electrons held in the core, so their moment and levels are left out. Its PAW file is pslibrary's, regenerated with an added f projector that was set by agreement with VASP."], "values": {"electron_phonon_coupling_lambda": 0.73, "lambda_by_the_element_that_moves": {"Ho": 0.26, "Ru": 0.4, "B": 0.07}, "three_lowest_branches_share_of_lambda_percent": 44, "most_strongly_coupled_share_of_the_zone_that_gives_half_of_lambda_percent": 41, "superconducting_temperature_without_4f_moments_K": 3.7, "superconducting_temperature_at_other_mu_star_without_4f_moments_K": {"0.10": 5.0, "0.16": 2.6}, "superconducting_temperature_anisotropic_without_4f_moments_K": 5.5, "superconducting_temperature_by_mcmillans_formula_without_4f_moments_K": 4.3, "superconducting_temperature_by_allen_and_dynes_formula_without_4f_moments_K": 4.5, "superconducting_gap_without_4f_moments_meV": 0.57, "gap_spread_without_4f_moments_percent": 110, "london_penetration_depth_without_4f_moments_nm": 57, "coherence_length_without_4f_moments_nm": 90, "sommerfeld_coefficient_with_phonon_enhancement_mJ_per_K2_per_mol_of_formula_units": 14, "states_of_both_spins_at_fermi_level_per_eV_per_atom": 0.58, "plasma_energy_eV": 4.6, "root_mean_square_fermi_speed_1e6_m_per_s": 0.42, "coupling_weighted_logarithmic_mean_phonon_energy_meV": 13, "coupling_weighted_root_mean_square_phonon_energy_meV": 23, "lambda_times_mean_square_phonon_energy_meV2": 390, "phonon_energy_below_which_half_of_lambda_lies_meV": 15, "highest_phonon_energy_meV": 89}, "structure": {"cell": {"a": 5.461, "c": 3.014}, "sites": [["Ho", "1a", 0, 0, 0], ["Ru", "3g", 0.5, 0, 0.5], ["B", "2c", "1/3", "2/3", 0]], "relaxed_in": "r²SCAN", "starting_structure": "a measured one from the Crystallography Open Database"}, "ground_state": {"method": "r²SCAN", "program": "our DFT code", "energy_above_hull_meV_per_atom": 0, "magnetic_order_without_4f_moments": "none"}, "notes_on_the_results": {"notes": ["The anisotropic transition temperature is from equations that let the gap vary over the Fermi surface, and follow the density of states away from the Fermi level. At a quarter of that temperature, the middle 90% of the states at the Fermi level have gaps of 0.28 to 1.04 meV, a spread of 109% of their mean.", "With an eighth of the points on the mesh for the Fermi surface, λ comes out within 1%, and the transition within 0.1 K. The full mesh's density of states is within 3% of the converged one. There were 3 runs, in which the phonons' mesh, the k-points and the Fermi surface's mesh stood for supercells of the following widths. At 12, 36 and 96 Å, a calculated phonon was imaginary, at 1.6i meV, and λ was 0.72. At 12, 48 and 96 Å, λ was 0.71. The run at 15, 60 and 90 Å gave this result. Since another run had very soft or imaginary phonons, the crystal may be nearly unstable, and the result is rougher than usual. At q = (0.5, 0, 0) and q = (0.5, 0, 0.5) in the reciprocal axes of the cell that is given, where a distortion would double the primitive cell, the phonons are merely interpolated, so an instability there could be missed."]}, "run_times": {"this_property": ["Our DFT code, r²SCAN single point, 2 runs (6 atoms): 7 s (200 k-points) and 10 s (1,296 k-points) on 4 vCPUs (AMD EPYC).", "Our DFT code, r²SCAN relaxation (6 atoms, 588 k-points, 5 steps): 11 s on 4 vCPUs (AMD EPYC).", "Our DFT code, r²SCAN DFPT electron–phonon coupling with its ground state, Boltzmann resistivity and Eliashberg equations, 3 runs (6 atoms): from 5.8 min (972 k-points, 36-point q-mesh, 18,432-point fine k- and q-mesh) to 13 min (2,304 k-points, 36-point q-mesh, 18,432-point fine k- and q-mesh) on 60 vCPUs (Intel Xeon), summing to 30 min.", "Together these used 30 vCPU-hours."]}}